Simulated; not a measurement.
{"formula": "C17H12N2O", "space_group": "P-1", "property": "refractive index and optical absorption", "method": {"name": "r²SCAN+rVV10 by independent particles, moved to HSE06's gap, without excitons, local fields, phonons or spin–orbit coupling", "program": "dft", "known_error": "In our tests on three crystals of molecules or rare-gas atoms the refractive index was 6 to 9% too high, partly because their relaxed cells are denser than the measured ones."}, "notes": ["Local fields, which are strong in a molecule or a molecular ion, would lower the index most along its bonds, and can halve the birefringence, though they hardly changed a carbonate's.", "The onsets rest on HSE06's gap, which is too narrow in such crystals, and leave out excitons, which lower a real edge and so take back much of that error, or reverse it. In our two tests, that gap lay 0.3 and 0.4 eV above the measured edge of absorption."], "caution": "The crystal's structure or ground state is in some doubt; see the notes after the results.", "structure": {"cell": {"a": 6.863, "b": 9.302, "c": 10.83, "alpha": 98.78, "beta": 106.42, "gamma": 103}, "sites": [["C", "2i", 0.0331, 0.1174, 0.257], ["C", "2i", 0.0418, 0.9689, 0.2547], ["C", "2i", 0.0589, 0.1473, 0.8735], ["C", "2i", 0.1404, 0.2309, 0.3717], ["C", "2i", 0.1554, 0.9343, 0.3693], ["C", "2i", 0.2034, 0.4155, 0.9478], ["C", "2i", 0.2222, 0.4092, 0.0783], ["C", "2i", 0.253, 0.1957, 0.4861], ["C", "2i", 0.2452, 0.5574, 0.781], ["C", "2i", 0.2588, 0.0471, 0.4848], ["C", "2i", 0.2685, 0.5581, 0.916], ["C", "2i", 0.2675, 0.6414, 0.5854], ["C", "2i", 0.3007, 0.5419, 0.1767], ["C", "2i", 0.3195, 0.6718, 0.725], ["C", "2i", 0.347, 0.6899, 0.0189], ["C", "2i", 0.3622, 0.6827, 0.1474], ["C", "2i", 0.4464, 0.8208, 0.7939], ["H", "2i", 0.0578, 0.8491, 0.0754], ["H", "2i", 0.0585, 0.8564, 0.8319], ["H", "2i", 0.1346, 0.3465, 0.3729], ["H", "2i", 0.194, 0.1205, 0.9379], ["H", "2i", 0.1554, 0.4504, 0.7108], ["H", "2i", 0.1616, 0.8189, 0.3688], ["H", "2i", 0.1781, 0.3016, 0.104], ["H", "2i", 0.3347, 0.2839, 0.5759], ["H", "2i", 0.3115, 0.5359, 0.2775], ["H", "2i", 0.3442, 0.0181, 0.5739], ["H", "2i", 0.3926, 0.8002, 0.9978], ["H", "2i", 0.4195, 0.7863, 0.2241], ["O", "2i", 0.1284, 0.293, 0.8469], ["N", "2i", 0.2219, 0.6144, 0.4713], ["N", "2i", 0.4498, 0.0571, 0.1511]], "relaxed_in": "r²SCAN+rVV10", "starting_structure": "a measured one from the Crystallography Open Database"}, "values": {"refractive_index_at_long_wavelengths": 1.89, "electronic_permittivity": 3.57, "refractive_index_at_589_nm": 2.05, "refractive_index_at_589_nm_by_polarisation": {"at 9° from a": 1.59, "at 43° from b": 2.01, "at 27° from c": 2.46}, "birefringence_at_long_wavelengths": 0.564, "birefringence_at_589_nm": 0.865, "abbe_number": null, "onset_of_direct_absorption_at_1_per_μm_eV": 2.65, "onset_above_band_gap_eV": 0.02, "onset_of_direct_absorption_at_10_per_μm_eV": 2.66, "direct_absorption_at_589_nm_per_μm": 0, "efficiency_of_an_ideal_solar_cell_0.5_μm_thick_by_direct_absorption_percent": 9.6}, "ground_state": {"method": "r²SCAN+rVV10", "program": "dft", "energy_above_hull_meV_per_atom": 273, "magnetic_order": "none"}, "notes_on_the_results": {"notes": ["Every transition is moved up by 0.68 eV, which makes the least direct gap 2.65 eV, as in HSE06. That is also its band gap, to within 0.02 eV.", "The transition across r²SCAN+rVV10's least direct gap, at Γ, is weak: its Kane energy 2|p|²/m is 0.79 eV, as a mean over polarisations. The first transition at that point whose mean Kane energy is 1 eV or more lies 0.99 eV higher. But absorption is strong just above that gap, so the transition across the least direct gap doesn't describe the edge.", "Some polarisation reaches 1 per μm at 2.65 eV, and at 3.28 eV all of them do, a spread of 0.63 eV. The first polarisation lies at 34° from c and the last at 15° from a, 87° apart.", "Up to 10 eV, the mean ε₂, smoothed by 0.1 eV, has 5 peaks, of which the lowest in energy and the most prominent are 3.0 at 2.8 eV, 2.4 at 3.6 eV, 6.2 at 6.0 eV and 2.0 at 8.2 eV.", "The mean index rises by 0.3621 from 656 to 486 nm, for an Abbe number of 2.9, which doesn't count, since the crystal absorbs at or near those wavelengths.", "Sunlight (AM1.5G) offers 4.6 mA/cm² above the band gap of 2.64 eV, of which a film 500 nm thick on a mirror, with no reflection at its front, absorbs 4.5. With only the radiative loss of a perfect absorber with that gap, a film's efficiency would be 9.6%.", "The remaining notes are on the crystal's structure and ground state.", "Its volume ends 8% smaller than in the measured structure from which it began. The calculation leaves out thermal and zero-point expansion.", "In our tests on crystals of molecules, so narrow a gap in r²SCAN+rVV10 was typically 25 to 40% narrower than HSE06's, which may itself be too narrow."]}, "run_times": {"this_property": ["HSE06 single point with band energies (64 atoms, 18 k-points, bands at 6 k-points): 36 s on 32 vCPUs (Intel Xeon).", "r²SCAN+rVV10 single point with independent-particle optics (64 atoms, 36 k-points, 249 bands, k·p interpolation between the k-points): 43 s on 16 vCPUs (AMD EPYC).", "r²SCAN+rVV10 single point with independent-particle optics (64 atoms, 36 k-points, 1 k-point for the optics, 83 empty bands): 26 s on 16 vCPUs (AMD EPYC).", "Together these used 38 vCPU-minutes."]}}